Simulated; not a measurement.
{"formula": "Na5AlO4", "space_group": "Pmmn", "property": "Bader charges", "method": {"name": "r²SCAN, with Bader's analysis of the density", "program": "our DFT code", "known_error": "In our tests on over 100 crystals, our DFT code's and VASP's mean charges of an element differed by 0.01 e in the median, and by about 0.3 e at most, in perchlorates, where our DFT code's match a calculation with all the electrons."}, "notes": ["A Bader charge is not an oxidation state: in a salt it's usually smaller, and in an alloy it also counts how the atoms share the space.", "Our own script averages the atoms' charges, and gives any maximum of the density on a bond between two like atoms of a non-metal or metalloid to those atoms.", "The remaining notes are on the crystal's structure and ground state.", "The gap in r²SCAN is typically 20 to 30% too narrow, by our tests."], "caution": "The crystal's structure or ground state is in some doubt; see the notes after the results.", "values": {"mean_charges_e": {"Na": 0.84, "Al": 2.53, "O": -1.68}, "mean_basin_volumes_Å3": {"Na": 9.1, "Al": 3.7, "O": 21.5}}, "structure": {"origin_choice": 2, "cell": {"a": 7.01, "b": 7.218, "c": 5.36}, "sites": [["Na", "2a", 0.25, 0.25, 0.178], ["Na", "8g", 0.0127, 0.5582, 0.2595], ["Al", "2b", 0.25, 0.75, 0.7827], ["O", "4e", 0.25, 0.5409, 0.9663], ["O", "4f", 0.5349, 0.25, 0.3983]], "relaxed_in": "r²SCAN", "starting_structure": "a calculated one from the Open Quantum Materials Database"}, "ground_state": {"method": "r²SCAN", "program": "our DFT code", "energy_above_hull_meV_per_atom": 7, "magnetic_order": "none"}, "notes_on_the_results": {"notes": ["The remaining notes are on the crystal's structure and ground state.", "The crystal lies 7 meV per atom above another structure of this formula, a measured one (COD 7117899) in space group Pbca."]}, "run_times": {"this_property": ["Our DFT code, r²SCAN single point with Bader charges (20 atoms, 160 k-points): 27 s on 4 vCPUs (Intel Xeon)."]}}